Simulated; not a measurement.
{"conductor": "TiAl (L10)", "space_group": "P4/mmm (123)", "shape": "a free-standing (110) film with both faces ending in Al", "atoms_in_the_bare_cut's_repeat": "Al11Ti10", "nominal_thickness_nm_at_r²SCAN's_lattice": 2.95, "series": ["The (110) films of TiAl (L10) with both faces ending in Al", "Conductors' bare films of about 3 nm in thickness"], "about": "The ballistic conductance counts the channels that are open along the current, with the atoms at rest. It's the most that this perfect periodic structure could pass, with ideal contacts, and isn't a resistivity: a real line conducts far less once it's longer than a mean free path, and roughness can scatter its surface's states most.", "method": "Plane-wave PAW DFT in VASP, in r²SCAN, PBEsol and RPBE, at 450 eV, with the datasets Al and Ti_pv, about 15 Å of vacuum and no dipole correction. The structure is r²SCAN's, and in PBEsol and RPBE it's scaled evenly to that method's own bulk volume, without being relaxed again. The self-consistent run, which gives the work function, has a Gaussian smearing of 0.06 eV, and k-points that span 60 Å or more. In its fixed potential we took the bands and their slopes at 192 k-points in r²SCAN. Our own script then continued each level linearly across its cell of that mesh, found the chemical potential at 300 K, and averaged the number of open channels over the electrons' energies. The bulk's values are calculated likewise, along the same direction. The nominal thickness is that of a layer that holds the conductor's atoms at the bulk's mean volume for an atom. The excess energy is at 0 K, over as much of the bulk crystal as its atoms make, with the rest as Al metal. That is a lower bound, as the conductor may form a richer compound before it can stand beside that element. 1 fΩ m² is 10⁻¹⁵ Ω m², and one quantum is 77.5 µS.", "structure_found_by": "It's a flat cut through the crystal. It keeps r²SCAN's bulk lattice along its plane, in the shortest repeat. PBEsol relaxed all its atoms, both as cut and from a shaken start with no symmetry. The shaken one ended no lower, to within 7 meV, so r²SCAN then relaxed the other. Longer repeats and other packings weren't searched, so it needn't be the lowest form, and a real film might reconstruct or break up. r²SCAN's relaxation has 0.1 eV of smearing, and k-points that span 40 Å or more. With those it also tried a start with parallel moments and one with mixed signs. The cell is 0.043 eV lower with moments, so it was relaxed again with them, and the other methods start from those. Each method's final run also started from larger moments, whose state is taken, with no further relaxation, if it's over 3 meV lower. Another magnetic order may be lower still.", "tests": "Our sums gave free electrons' exact conductance within 1% in one, two and three dimensions, but they can miscount at a node or a small gap, usually upwards, unless the mesh there is very fine. Several metals' bulk conductances are within about 1% of those that a second code, our DFT code, gave by another method, and CoSi's and CuAl2's within 3%. A finer mesh moved most tested bulks' by at most about 1%. In seven films, of Cu, Ru, Mo, NiAl, MoP, CoSi and NbAs, a cutoff of 600 eV, 5 Å more vacuum, denser k-points or a finer mesh for the bands moved r²SCAN's conductance by at most 1.1%, its excess energy by 0.4% and its work function by 0.03 eV (0.7%). ", "lab_check": "The conductance hasn't been checked against measurements. The work functions missed our check, on 24 clean faces of ten elements, in films of 1.5 nm or more, against Derry, Kern and Worth's recommended values (as arXiv:1902.07811 quotes them). On average r²SCAN's were 0.28 eV (5.9%) off, PBEsol's 0.20 eV (4.2%) and RPBE's 0.41 eV (8.7%), mostly too low, where our mark was 5%. Their changes between faces were 38 to 43% off, against a mark of 35%, though about 89% had the right sign.", "doubts": ["Its planes and directions are indexed in the four-atom, face-centred cell.", "Some of these results are doubtful; see the notes after them."], "results": {"r²SCAN": {"ballistic_conductance_along": {"[1-10]": {"in_quanta_of_2e2_over_h_per_nm_of_width": 23.5, "per_area_of_the_cross_section_per_fOhm_m2": 0.617, "the_bulk's_per_fOhm_m2": 0.841, "over_the_bulk's": 0.733, "quanta_with_the_chemical_potential_shifted_by_eV": {"-0.2": 23.9, "-0.1": 23.8, "+0.1": 23.9, "+0.2": 24.1}, "percent_in_the_up_spin": 51, "conductivity_over_the_bulk's_if_all_states_had_one_lifetime": 0.659}, "[001]": {"in_quanta_of_2e2_over_h_per_nm_of_width": 21.6, "per_area_of_the_cross_section_per_fOhm_m2": 0.568, "the_bulk's_per_fOhm_m2": 0.711, "over_the_bulk's": 0.799, "quanta_with_the_chemical_potential_shifted_by_eV": {"-0.2": 20.2, "-0.1": 19.9, "+0.1": 24.1, "+0.2": 25.8}, "percent_in_the_up_spin": 51, "conductivity_over_the_bulk's_if_all_states_had_one_lifetime": 0.748}}, "density_of_states_at_the_chemical_potential_per_eV_and_atom_of_the_conductor": 0.647, "the_bulk's_density_of_states": 0.778, "work_function_eV": 4.22, "excess_energy_eV_per_atom": 0.089, "excess_energy_per_nominal_surface_J_m2": 1.32, "moments_in_the_atoms'_spheres_muB": {"least": -0.29, "most": 0.72, "sum": 0.95}}, "PBEsol": {"lengths_scaled_by": 0.9942, "ballistic_conductance_along": {"[1-10]": {"in_quanta_of_2e2_over_h_per_nm_of_width": 28.4, "per_area_of_the_cross_section_per_fOhm_m2": 0.751, "the_bulk's_per_fOhm_m2": 0.887, "over_the_bulk's": 0.846, "quanta_with_the_chemical_potential_shifted_by_eV": {"-0.2": 29.1, "-0.1": 29.2, "+0.1": 28.3, "+0.2": 28.2}, "conductivity_over_the_bulk's_if_all_states_had_one_lifetime": 0.764}, "[001]": {"in_quanta_of_2e2_over_h_per_nm_of_width": 24.1, "per_area_of_the_cross_section_per_fOhm_m2": 0.636, "the_bulk's_per_fOhm_m2": 0.742, "over_the_bulk's": 0.858, "quanta_with_the_chemical_potential_shifted_by_eV": {"-0.2": 25.0, "-0.1": 24.6, "+0.1": 25.3, "+0.2": 25.4}, "conductivity_over_the_bulk's_if_all_states_had_one_lifetime": 0.718}}, "density_of_states_at_the_chemical_potential_per_eV_and_atom_of_the_conductor": 0.875, "the_bulk's_density_of_states": 0.891, "work_function_eV": 4.18, "excess_energy_eV_per_atom": 0.095, "excess_energy_per_nominal_surface_J_m2": 1.41, "moments_in_the_atoms'_spheres_muB": "none"}, "RPBE": {"lengths_scaled_by": 1.0112, "ballistic_conductance_along": {"[1-10]": {"in_quanta_of_2e2_over_h_per_nm_of_width": 26.9, "per_area_of_the_cross_section_per_fOhm_m2": 0.698, "the_bulk's_per_fOhm_m2": 0.842, "over_the_bulk's": 0.828, "quanta_with_the_chemical_potential_shifted_by_eV": {"-0.2": 27.9, "-0.1": 28.4, "+0.1": 27.5, "+0.2": 26.3}, "conductivity_over_the_bulk's_if_all_states_had_one_lifetime": 0.735}, "[001]": {"in_quanta_of_2e2_over_h_per_nm_of_width": 24.0, "per_area_of_the_cross_section_per_fOhm_m2": 0.623, "the_bulk's_per_fOhm_m2": 0.716, "over_the_bulk's": 0.87, "quanta_with_the_chemical_potential_shifted_by_eV": {"-0.2": 24.8, "-0.1": 24.7, "+0.1": 25.3, "+0.2": 25.5}, "conductivity_over_the_bulk's_if_all_states_had_one_lifetime": 0.739}}, "density_of_states_at_the_chemical_potential_per_eV_and_atom_of_the_conductor": 0.89, "the_bulk's_density_of_states": 0.905, "work_function_eV": 4.06, "excess_energy_eV_per_atom": 0.08, "excess_energy_per_nominal_surface_J_m2": 1.15, "moments_in_the_atoms'_spheres_muB": "none"}}, "agreement_on_the_conductance_per_area": {"[1-10]": {"range_across_methods_as_percent_of_their_mean": 19, "it_is": "below the bulk's in every method"}, "[001]": {"range_across_methods_as_percent_of_their_mean": 11, "it_is": "below the bulk's in every method"}}, "inside_the_film": {"about": "In r²SCAN. The shares of the conductance along [1-10] weigh each state by its projections on the atoms' spheres, which favour d orbitals.", "layers": 21, "spacings_of_the_top_layers_in_the_bulk_and_here_A": [[1.406, 1.294], [1.406, 1.418], [1.406, 1.423]], "percent_of_the_conductance_by_layer_from_the_top": [["Al", 0.9], ["Ti", 9.3], ["Al", 0.5], ["Ti", 7.1], ["Al", 0.5], ["Ti", 9.6], ["Al", 0.5], ["Ti", 10.4], ["Al", 0.6], ["Ti", 10.5], ["Al", 0.5], ["Ti", 10.5], ["Al", 0.6], ["Ti", 10.4], ["Al", 0.5], ["Ti", 9.6], ["Al", 0.5], ["Ti", 7.1], ["Al", 0.5], ["Ti", 9.3], ["Al", 0.9]], "surface_states": {"about": "States with over three quarters of their weight within 5 Å of the outermost atoms. We haven't tested which of them are topological.", "percent_of_the_conductance": 6, "percent_of_the_atoms_that_lie_there": 38}}, "structure_in_r²SCAN": {"repeat_A": [[2.8119, 0.0, 0.0], [0.0, 4.0631, 0.0]], "currents'_directions": {"[1-10]": [1.0, 0.0, 0.0], "[001]": [0.0, -1.0, 0.0]}, "atoms_A": [["Al", 0.0, 0.0, 7.593], ["Ti", 1.406, 2.032, 8.887], ["Al", 0.0, 0.0, 10.305], ["Ti", 1.406, 2.032, 11.727], ["Al", 0.0, 0.0, 13.129], ["Ti", 1.406, 2.032, 14.523], ["Al", 0.0, 0.0, 15.929], ["Ti", 1.406, 2.032, 17.332], ["Al", 0.0, 0.0, 18.741], ["Ti", 1.406, 2.032, 20.148], ["Al", 0.0, 0.0, 21.55], ["Ti", 1.406, 2.032, 22.952], ["Al", 0.0, 0.0, 24.359], ["Ti", 1.406, 2.032, 25.768], ["Al", 0.0, 0.0, 27.171], ["Ti", 1.406, 2.032, 28.577], ["Al", 0.0, 0.0, 29.971], ["Ti", 1.406, 2.032, 31.373], ["Al", 0.0, 0.0, 32.795], ["Ti", 1.406, 2.032, 34.213], ["Al", 0.0, 0.0, 35.507]], "their_moments_muB": [0.0, 0.03, -0.01, 0.72, -0.01, -0.15, 0.01, -0.24, 0.0, 0.21, -0.01, 0.21, 0.0, -0.24, 0.01, -0.15, -0.01, 0.72, -0.01, 0.03, 0.0]}, "notes_on_the_results": {"doubts": ["It has moments in r²SCAN, unlike the bulk in these runs. r²SCAN tends to overestimate a metal's moments, so they may be too large or spurious.", "The methods differ by over half on the largest moment, which is part of their spread."]}, "run_times": ["r²SCAN relaxation of a bulk crystal, in VASP, 3 runs (1 to 2 atoms): 12 to 28 s each on 16 vCPUs (AMD EPYC).", "r²SCAN bands of a bulk crystal, in VASP (2 atoms): 629 s on 16 vCPUs (Intel Xeon).", "PBEsol relaxation of a bulk crystal, in VASP, 4 runs (1 to 2 atoms): 6 to 22 s each on 16 vCPUs (AMD EPYC).", "PBEsol bands of a bulk crystal, in VASP (2 atoms): 284 s on 16 vCPUs (AMD EPYC).", "RPBE relaxation of a bulk crystal, in VASP, 4 runs (1 to 2 atoms): 6 to 23 s each on 16 vCPUs (AMD EPYC).", "RPBE bands of a bulk crystal, in VASP (2 atoms): 62 s on 16 vCPUs (AMD EPYC).", "PBEsol relaxation of a film, in VASP, 2 runs (21 atoms): 1,062 to 2,043 s each on 16 vCPUs (AMD EPYC).", "r²SCAN relaxation of a film, in VASP, 2 runs (21 atoms): 4,040 to 5,235 s each on 16 vCPUs (AMD EPYC).", "r²SCAN single point of a film, in VASP, 3 runs (21 atoms): 3,470 to 7,674 s each on 16 vCPUs (AMD EPYC).", "r²SCAN bands of a film, in VASP (21 atoms): 14,557 s on 16 vCPUs (AMD EPYC).", "r²SCAN single point of a bulk crystal, in VASP, 2 runs (1 to 2 atoms): 20 to 128 s each on 16 vCPUs (AMD EPYC).", "PBEsol bands of a film, in VASP (21 atoms): 4,343 s on 16 vCPUs (AMD EPYC).", "PBEsol single point of a film, in VASP (21 atoms): 2,885 s on 16 vCPUs (Intel Xeon).", "PBEsol single point of a bulk crystal, in VASP, 2 runs (1 to 2 atoms): 5 to 34 s each on 16 vCPUs (AMD EPYC).", "RPBE bands of a film, in VASP (21 atoms): 5,475 s on 16 vCPUs (AMD EPYC).", "RPBE single point of a film, in VASP (21 atoms): 2,257 s on 16 vCPUs (Intel Xeon).", "RPBE single point of a bulk crystal, in VASP, 2 runs (1 to 2 atoms): 36 to 37 s each on 16 vCPUs (AMD EPYC)."]}